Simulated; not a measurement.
{"formula": "C9H14Br2O2", "space_group": "P-1", "property": "refractive index and optical absorption", "method": {"name": "r²SCAN+rVV10 by independent particles, moved to HSE06's gap, without excitons, local fields, phonons or spin–orbit coupling", "program": "dft", "known_error": "In our tests on three crystals of molecules or rare-gas atoms the refractive index was 6 to 9% too high, partly because their relaxed cells are denser than the measured ones."}, "notes": ["The onsets rest on HSE06's gap, which is too narrow in such crystals, and leave out excitons, which lower a real edge and so take back much of that error, or reverse it. In our two tests, that gap lay 0.3 and 0.4 eV above the measured edge of absorption.", "Coordinates of k are in the reciprocal axes of the conventional cell.", "The remaining notes are on the crystal's structure and ground state.", "In a crystal of molecules, the gap in r²SCAN+rVV10 was typically 35 to 45% narrower than by G₀W₀ in our tests."], "structure": {"cell": {"a": 6.93, "b": 8.668, "c": 9.423, "alpha": 96.39, "beta": 97.9, "gamma": 110.42}, "sites": [["C", "2i", 0.0051, 0.1647, 0.2688], ["C", "2i", 0.0387, 0.2745, 0.415], ["C", "2i", 0.1414, 0.3311, 0.1011], ["C", "2i", 0.1368, 0.2553, 0.9472], ["C", "2i", 0.1691, 0.8217, 0.842], ["C", "2i", 0.1624, 0.7456, 0.5298], ["C", "2i", 0.3027, 0.5062, 0.1469], ["C", "2i", 0.3075, 0.7005, 0.6408], ["C", "2i", 0.3601, 0.8116, 0.7869], ["H", "2i", 0.022, 0.964, 0.7172], ["H", "2i", 0.0104, 0.1329, 0.9156], ["H", "2i", 0.1231, 0.4045, 0.4074], ["H", "2i", 0.1116, 0.3367, 0.8722], ["H", "2i", 0.1267, 0.6651, 0.4242], ["H", "2i", 0.2163, 0.9238, 0.9346], ["H", "2i", 0.2386, 0.874, 0.5127], ["H", "2i", 0.2299, 0.572, 0.6588], ["H", "2i", 0.2675, 0.5869, 0.0747], ["H", "2i", 0.2852, 0.2405, 0.9384], ["H", "2i", 0.3037, 0.5558, 0.2587], ["H", "2i", 0.4586, 0.5055, 0.141], ["H", "2i", 0.4576, 0.7771, 0.8683], ["H", "2i", 0.4508, 0.7061, 0.6025], ["O", "2i", 0.0603, 0.6661, 0.8845], ["O", "2i", 0.1805, 0.2231, 0.1991], ["Br", "2i", 0.2359, 0.226, 0.5595], ["Br", "2i", 0.4601, 0.956, 0.2239]], "relaxed_in": "r²SCAN+rVV10", "starting_structure": "a measured one from the Crystallography Open Database"}, "values": {"refractive_index_at_long_wavelengths": 1.66, "electronic_permittivity": 2.77, "refractive_index_at_589_nm": 1.68, "refractive_index_at_589_nm_by_polarisation": {"at 40° from c": 1.63, "at 37° from a": 1.7, "at 31° from b": 1.71}, "birefringence_at_long_wavelengths": 0.076, "birefringence_at_589_nm": 0.081, "abbe_number": 54, "onset_of_direct_absorption_at_1_per_μm_eV": 6.03, "onset_above_band_gap_eV": 0.01, "onset_of_direct_absorption_at_10_per_μm_eV": 6.75, "direct_absorption_at_589_nm_per_μm": 0, "efficiency_of_an_ideal_solar_cell_0.5_μm_thick_by_direct_absorption_percent": 0.0}, "ground_state": {"method": "r²SCAN+rVV10", "program": "dft", "energy_above_hull_meV_per_atom": 152, "magnetic_order": "none"}, "notes_on_the_results": {"notes": ["Every transition is moved up by 1.16 eV, which makes the least direct gap 6.02 eV, as in HSE06. That is also its band gap.", "The transition across r²SCAN+rVV10's least direct gap, at the zone-boundary point k = (−0.5, 0.5, 0.5), is weak: its Kane energy 2|p|²/m is 0.08 eV, as a mean over polarisations. That is summed over the 2 transitions within about 0.03 eV of the lowest. The first transition at that point whose mean Kane energy is 1 eV or more lies 0.99 eV higher.", "The polarisations' onsets lie close together: their spread, from where one reaches 1 per μm to where all do, is 0.05 eV.", "Up to 13 eV, the mean ε₂, smoothed by 0.1 eV, has peaks of 1.3 at 7.0 eV, 0.66 at 7.8 eV and 3.3 at 8.5 eV.", "The remaining notes are on the crystal's structure and ground state.", "Its volume ends 7% smaller than in the measured structure from which it began. The calculation leaves out thermal and zero-point expansion."]}, "run_times": {"this_property": ["HSE06 single point with band energies (54 atoms, 12 k-points, bands at 7 k-points): 42 s on 16 vCPUs (Intel Xeon).", "r²SCAN+rVV10 single point with independent-particle optics (54 atoms, 36 k-points, 204 bands, k·p interpolation between the k-points): 71 s on 16 vCPUs (Intel Xeon).", "r²SCAN+rVV10 single point with independent-particle optics (54 atoms, 36 k-points, 1 k-point for the optics, 87 empty bands): 31 s on 16 vCPUs (Intel Xeon).", "Together these used 38 vCPU-minutes."]}}